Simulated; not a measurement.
{"material": "amorphous Si₀.₇Hf₀.₃O₂ on Ga₂AsP", "family": "amorphous insulators on silicon, germanium and other cubic channels", "design": {"channel": "Ga2AsP", "host": "Si", "guest": "Hf", "share": 0.3, "nitrogen": 0}, "what": "one periodic stack of amorphous Si₀.₇Hf₀.₃O₂ and Ga₂AsP(001), with two interfaces", "formula": "Ga48Hf13As20O100P20Si31", "method": "A stack is periodic, with two abrupt interfaces on Ga₂AsP(001), and has no native oxide, interlayer, hydrogen or fixed charge. Both of the channel's faces end in Ga. The insulator has just enough extra anions to take the electrons of the faces' cut bonds. The channel is an unstrained, ordered cell of eight atoms, and not a random alloy. The insulator was melted and quenched between the faces by the learned potential PET-MAD, with every mass set to 25 u, under restraints that keep the channel whole, its back bonds free of anions, the anions apart and the film unpolarised. Then r²SCAN relaxed it for up to about eight steps at one k-point, with the channel's inner planes held, and lined up the two sides by the potentials at their atoms. The insulator's edges are medians over 6 cells of the glass alone, which PET-MAD quenched and r²SCAN relaxed. They are from PBE0 with 1/ε∞ of exact exchange, in one snapshot of PET-MAD's zero-point and 300 K vibrations. The channel's edges are HSE06's at r²SCAN's lattice, with the valence edge raised as spin–orbit coupling raises r²SCAN's. The code is our DFT code, but for the channel's lattice and spin–orbit shift and the glass's ε∞, which are VASP's.", "check_against_measurements": {"summary": "This method failed its check, against internal photoemission from one group on 12 channels and photoemission from seven groups on silicon. Between channels, a change in the insulator's conduction edge over the channel's valence edge was 0.68 eV off (root mean square), where 0.5 was allowed and predicting no change gives 0.70. A change of insulator was 0.69 eV off for electrons, against 0.64, and 0.87 for holes, against 0.92. Without silica, both were about twice as far off as predicting no change. Against internal photoemission, the conduction edges of insulators other than silica lay 0.5 eV too low on silicon, on average, and 0.5 eV too high on germanium. Barriers for holes were 0.7 eV too high on average, and Al₂O₃'s and HfO₂'s on silicon 0.9 to 2.3 eV too high. Nine of the alloy channels weren't compared, SiGe among them. The channel's gap, which the barrier for electrons subtracts, is unchecked, as are the density, the permittivity and the bonds.", "properties": {}}, "caveats": ["The potential feels no long-range field, and it sets where the ions near the interface end up, and so the interface's dipole. Melting eight pairs again in r²SCAN moved their mean barriers by up to 0.7 eV, and the standard errors leave that out.", "A stack has a gap if r²SCAN gives it over 0.3 eV at its one k-point. The others are averaged in, and the mean is unsound if they are the majority.", "By our own rule, a cell is partly crystallised if its cations' strongest Bragg peak is over half a perfect crystal's. Glassy ones have 0.15 to 0.4 of it, and some lie between.", "The hybrid's gaps of these glasses can miss those of real films by about 2 eV either way. Silica's is 9.9 eV against a measured 8.9 (Afanas'ev and Stesmans, 2000)."], "this_stack": {"electron_barrier_ev": 2.828, "hole_barrier_ev": 3.803, "r2scan_gap_at_one_k_point_ev": 1.906}, "mean_of_all_stacks": {"electron_barrier_ev": 2.829, "hole_barrier_ev": 3.803, "percent_with_a_gap": 100.0}, "partly_crystallised": false, "strongest_bragg_peak_of_the_cations": 0.168, "mean_atom_of_the_channel_faces": {"bonds_to_insulator_anions": 2.062, "bonds_to_insulator_cations": 0.062, "bonds_along_the_face": 0.0, "share_with_under_four_bonds": 0.062}, "largest_force_left_ev_angstrom": 0.118, "quench_ps": 13.8, "structure_from_learned_potential": {"lattice_angstrom": [[11.115, 0.0, 0.0], [0.0, 11.115, 0.0], [0.0, 0.0, 33.079]], "sites_fractional": [["Ga", 0.999, 0.0217, 0.4215], ["Ga", 0.2199, 0.2346, 0.42], ["Ga", 0.0151, 0.4928, 0.4207], ["Ga", 0.24, 0.753, 0.41], ["Ga", 0.5447, 0.0333, 0.4269], ["Ga", 0.7504, 0.2676, 0.4038], ["Ga", 0.5018, 0.5028, 0.4373], ["Ga", 0.7383, 0.7137, 0.4278], ["P", 0.132, 0.3758, 0.3762], ["As", 0.3812, 0.1245, 0.3826], ["P", 0.12, 0.8921, 0.3766], ["As", 0.3871, 0.6209, 0.3812], ["P", 0.6122, 0.3925, 0.3761], ["As", 0.8712, 0.1176, 0.3721], ["P", 0.6297, 0.8701, 0.3858], ["As", 0.8768, 0.6189, 0.3806], ["Ga", 0.006, 0.2504, 0.3349], ["Ga", 0.2531, 0.0049, 0.3361], ["Ga", 0.0017, 0.7525, 0.3375], ["Ga", 0.2542, 0.5049, 0.3362], ["Ga", 0.5027, 0.2529, 0.3371], ["Ga", 0.7393, 0.9887, 0.3358], ["Ga", 0.5058, 0.7528, 0.3383], ["Ga", 0.7449, 0.5016, 0.3359], ["P", 0.125, 0.125, 0.294], ["As", 0.375, 0.375, 0.294], ["P", 0.125, 0.625, 0.294], ["As", 0.375, 0.875, 0.294], ["P", 0.625, 0.125, 0.294], ["As", 0.875, 0.375, 0.294], ["P", 0.625, 0.625, 0.294], ["As", 0.875, 0.875, 0.294], ["Ga", 0.0044, 0.0, 0.252], ["Ga", 0.2456, 0.25, 0.252], ["Ga", 0.0044, 0.5, 0.252], ["Ga", 0.2456, 0.75, 0.252], ["Ga", 0.5044, 0.0, 0.252], ["Ga", 0.7456, 0.25, 0.252], ["Ga", 0.5044, 0.5, 0.252], ["Ga", 0.7456, 0.75, 0.252], ["P", 0.125, 0.375, 0.21], ["As", 0.375, 0.125, 0.21], ["P", 0.125, 0.875, 0.21], ["As", 0.375, 0.625, 0.21], ["P", 0.625, 0.375, 0.21], ["As", 0.875, 0.125, 0.21], ["P", 0.625, 0.875, 0.21], ["As", 0.875, 0.625, 0.21], ["Ga", 0.0044, 0.25, 0.168], ["Ga", 0.2456, 0.0, 0.168], ["Ga", 0.0044, 0.75, 0.168], ["Ga", 0.2456, 0.5, 0.168], ["Ga", 0.5044, 0.25, 0.168], ["Ga", 0.7456, 0.0, 0.168], ["Ga", 0.5044, 0.75, 0.168], ["Ga", 0.7456, 0.5, 0.168], ["P", 0.125, 0.125, 0.126], ["As", 0.375, 0.375, 0.126], ["P", 0.125, 0.625, 0.126], ["As", 0.375, 0.875, 0.126], ["P", 0.625, 0.125, 0.126], ["As", 0.875, 0.375, 0.126], ["P", 0.625, 0.625, 0.126], ["As", 0.875, 0.875, 0.126], ["Ga", 0.9984, 0.9987, 0.0835], ["Ga", 0.2469, 0.2471, 0.0853], ["Ga", 0.0009, 0.5041, 0.0829], ["Ga", 0.2444, 0.7464, 0.0846], ["Ga", 0.504, 0.002, 0.0857], ["Ga", 0.746, 0.2506, 0.0836], ["Ga", 0.5061, 0.5007, 0.0839], ["Ga", 0.7457, 0.7513, 0.0818], ["P", 0.1256, 0.37, 0.0419], ["As", 0.3755, 0.1228, 0.0444], ["P", 0.1167, 0.8651, 0.0453], ["As", 0.3745, 0.6254, 0.04], ["P", 0.6204, 0.3704, 0.0431], ["As", 0.8651, 0.1206, 0.039], ["P", 0.6167, 0.8842, 0.0406], ["As", 0.8737, 0.6257, 0.0389], ["Ga", 0.0279, 0.2184, 0.0042], ["Ga", 0.2383, 0.9929, 0.0094], ["Ga", 0.0055, 0.7518, 0.9968], ["Ga", 0.295, 0.4458, 0.0088], ["Ga", 0.4974, 0.2483, 0.9999], ["Ga", 0.7024, 0.0328, 0.9959], ["Ga", 0.4689, 0.7859, 0.0009], ["Ga", 0.7429, 0.4893, 0.0017], ["Si", 0.9565, 0.8408, 0.8541], ["O", 0.049, 0.7352, 0.8677], ["O", 0.2392, 0.2477, 0.9061], ["O", 0.0793, 0.9386, 0.5815], ["O", 0.8619, 0.3249, 0.6417], ["Si", 0.1427, 0.7003, 0.4776], ["O", 0.9065, 0.8657, 0.9743], ["O", 0.9555, 0.4818, 0.7523], ["Hf", 0.0132, 0.5286, 0.5341], ["O", 0.5752, 0.6295, 0.8899], ["Hf", 0.577, 0.6098, 0.7512], ["O", 0.8377, 0.3336, 0.8954], ["Si", 0.6336, 0.6732, 0.933], ["O", 0.2718, 0.2762, 0.6514], ["O", 0.6235, 0.8946, 0.6944], ["O", 0.4378, 0.5055, 0.757], ["O", 0.5799, 0.5752, 0.6084], ["O", 0.2698, 0.0812, 0.799], ["O", 0.0161, 0.7344, 0.4997], ["O", 0.6202, 0.5635, 0.5316], ["Si", 0.9058, 0.8426, 0.4948], ["Si", 0.2456, 0.35, 0.8708], ["Hf", 0.0656, 0.4109, 0.7932], ["Si", 0.5157, 0.3041, 0.8494], ["O", 0.395, 0.8616, 0.7046], ["O", 0.0756, 0.638, 0.5746], ["O", 0.5856, 0.1327, 0.9707], ["O", 0.4489, 0.2032, 0.5193], ["O", 0.5447, 0.7704, 0.564], ["O", 0.0793, 0.4194, 0.6479], ["O", 0.3841, 0.3595, 0.857], ["O", 0.5577, 0.2116, 0.8847], ["O", 0.6673, 0.1324, 0.5237], ["O", 0.3382, 0.8817, 0.9789], ["O", 0.9054, 0.7201, 0.7619], ["Si", 0.8432, 0.1861, 0.6563], ["O", 0.2004, 0.9637, 0.9217], ["O", 0.5395, 0.6313, 0.6938], ["Si", 0.579, 0.2433, 0.665], ["O", 0.9737, 0.4652, 0.8389], ["Si", 0.9668, 0.2834, 0.4622], ["O", 0.3111, 0.8295, 0.5658], ["O", 0.6011, 0.4225, 0.8446], ["O", 0.0393, 0.0418, 0.7476], ["O", 0.5565, 0.79, 0.7622], ["O", 0.8482, 0.5448, 0.5112], ["Hf", 0.1508, 0.6449, 0.9058], ["O", 0.7559, 0.7518, 0.924], ["O", 0.3238, 0.4028, 0.5184], ["O", 0.4518, 0.8865, 0.6262], ["O", 0.6126, 0.3819, 0.671], ["Si", 0.308, 0.4443, 0.7487], ["O", 0.2306, 0.8216, 0.6485], ["O", 0.8921, 0.1744, 0.7031], ["O", 0.3962, 0.5909, 0.556], ["O", 0.2348, 0.8017, 0.4638], ["O", 0.9645, 0.4889, 0.9191], ["Si", 0.0113, 0.1773, 0.7299], ["O", 0.3162, 0.0456, 0.6619], ["O", 0.9092, 0.1021, 0.6243], ["O", 0.5126, 0.0038, 0.4785], ["O", 0.0097, 0.9266, 0.8166], ["Si", 0.5274, 0.0808, 0.5198], ["O", 0.1638, 0.298, 0.8328], ["O", 0.1955, 0.5954, 0.5085], ["O", 0.2047, 0.4822, 0.887], ["O", 0.751, 0.919, 0.6257], ["O", 0.0556, 0.1801, 0.4407], ["Si", 0.339, 0.546, 0.5137], ["Hf", 0.6537, 0.5521, 0.6604], ["Hf", 0.6756, 0.8407, 0.8163], ["O", 0.0979, 0.6708, 0.961], ["O", 0.4686, 0.2008, 0.6985], ["Hf", 0.1006, 0.103, 0.8115], ["O", 0.5032, 0.0131, 0.7536], ["O", 0.8675, 0.8911, 0.5386], ["O", 0.6794, 0.1749, 0.4459], ["Si", 0.9546, 0.4204, 0.6224], ["O", 0.8746, 0.5473, 0.6279], ["O", 0.8413, 0.3729, 0.9799], ["Si", 0.7445, 0.8683, 0.6702], ["Si", 0.3198, 0.8841, 0.9278], ["O", 0.0049, 0.2518, 0.9478], ["O", 0.4871, 0.2065, 0.6277], ["O", 0.2949, 0.7513, 0.91], ["O", 0.7923, 0.781, 0.4731], ["O", 0.4619, 0.3508, 0.4543], ["O", 0.0103, 0.2382, 0.776], ["O", 0.8294, 0.7894, 0.8379], ["O", 0.5167, 0.2285, 0.8076], ["O", 0.9663, 0.7836, 0.6259], ["Si", 0.8869, 0.4633, 0.8765], ["Hf", 0.9059, 0.9431, 0.5945], ["O", 0.2659, 0.227, 0.4711], ["O", 0.0487, 0.11, 0.8675], ["Si", 0.4462, 0.8716, 0.5771], ["Hf", 0.1577, 0.7913, 0.5945], ["Si", 0.8919, 0.5994, 0.7349], ["O", 0.2489, 0.4556, 0.7029], ["O", 0.1099, 0.2553, 0.7059], ["Si", 0.5189, 0.8931, 0.728], ["O", 0.1155, 0.6296, 0.4346], ["O", 0.4897, 0.9976, 0.5572], ["Hf", 0.5814, 0.0496, 0.9064], ["Hf", 0.4069, 0.1558, 0.7697], ["O", 0.8751, 0.2156, 0.4929], ["O", 0.7618, 0.717, 0.6607], ["O", 0.6632, 0.559, 0.9606], ["O", 0.8586, 0.8982, 0.699], ["Si", 0.6425, 0.5583, 0.8538], ["O", 0.7461, 0.5676, 0.7273], ["O", 0.3142, 0.3009, 0.7556], ["O", 0.4113, 0.5898, 0.4748], ["O", 0.7608, 0.9436, 0.778], ["Si", 0.7266, 0.2227, 0.4911], ["O", 0.1367, 0.1033, 0.9843], ["O", 0.961, 0.6364, 0.6927], ["O", 0.7806, 0.5544, 0.8682], ["O", 0.6951, 0.365, 0.4964], ["O", 0.4308, 0.9647, 0.9115], ["O", 0.2101, 0.5019, 0.7794], ["O", 0.5364, 0.7624, 0.9526], ["Si", 0.9096, 0.3596, 0.9381], ["Si", 0.3467, 0.8997, 0.6599], ["O", 0.3894, 0.3555, 0.9784], ["Si", 0.3787, 0.2962, 0.4902], ["O", 0.9804, 0.4047, 0.5747], ["Hf", 0.1257, 0.124, 0.9196], ["Si", 0.8313, 0.8729, 0.9331], ["Si", 0.7121, 0.5114, 0.4989], ["O", 0.0375, 0.407, 0.4767], ["O", 0.6993, 0.1636, 0.6625], ["Si", 0.9038, 0.6767, 0.6503], ["Si", 0.1765, 0.355, 0.6772], ["Hf", 0.9134, 0.897, 0.756], ["O", 0.6283, 0.9516, 0.859], ["O", 0.7325, 0.9833, 0.9413], ["O", 0.9646, 0.9452, 0.467], ["O", 0.6316, 0.6424, 0.8133], ["O", 0.6637, 0.5673, 0.4538], ["O", 0.9183, 0.9124, 0.896], ["Si", 0.3746, 0.1768, 0.6582], ["O", 0.8822, 0.35, 0.4278], ["Si", 0.5362, 0.6257, 0.5653]]}, "structure_after_r2scan": {"lattice_angstrom": [[11.115, 0.0, 0.0], [0.0, 11.115, 0.0], [0.0, 0.0, 33.079]], "sites_fractional": [["Ga", 0.0031, 0.0207, 0.4217], ["Ga", 0.2237, 0.2332, 0.4198], ["Ga", 0.0158, 0.492, 0.4199], ["Ga", 0.2422, 0.7531, 0.4094], ["Ga", 0.5485, 0.0364, 0.4265], ["Ga", 0.7554, 0.2674, 0.4033], ["Ga", 0.5049, 0.4989, 0.4362], ["Ga", 0.7397, 0.715, 0.428], ["P", 0.1345, 0.3751, 0.3761], ["As", 0.3836, 0.1242, 0.3822], ["P", 0.1219, 0.8915, 0.3764], ["As", 0.388, 0.6204, 0.3812], ["P", 0.6155, 0.3917, 0.3762], ["As", 0.8742, 0.1159, 0.3721], ["P", 0.6306, 0.8703, 0.3858], ["As", 0.8777, 0.6203, 0.3806], ["Ga", 0.0075, 0.2506, 0.3351], ["Ga", 0.2539, 0.0055, 0.3359], ["Ga", 0.0024, 0.7523, 0.3374], ["Ga", 0.2541, 0.5054, 0.3362], ["Ga", 0.504, 0.2532, 0.337], ["Ga", 0.7392, 0.9888, 0.3359], ["Ga", 0.5064, 0.753, 0.3383], ["Ga", 0.7464, 0.5033, 0.3358], ["P", 0.125, 0.125, 0.294], ["As", 0.375, 0.375, 0.294], ["P", 0.125, 0.625, 0.294], ["As", 0.375, 0.875, 0.294], ["P", 0.625, 0.125, 0.294], ["As", 0.875, 0.375, 0.294], ["P", 0.625, 0.625, 0.294], ["As", 0.875, 0.875, 0.294], ["Ga", 0.0044, 0.0, 0.252], ["Ga", 0.2456, 0.25, 0.252], ["Ga", 0.0044, 0.5, 0.252], ["Ga", 0.2456, 0.75, 0.252], ["Ga", 0.5044, 0.0, 0.252], ["Ga", 0.7456, 0.25, 0.252], ["Ga", 0.5044, 0.5, 0.252], ["Ga", 0.7456, 0.75, 0.252], ["P", 0.125, 0.375, 0.21], ["As", 0.375, 0.125, 0.21], ["P", 0.125, 0.875, 0.21], ["As", 0.375, 0.625, 0.21], ["P", 0.625, 0.375, 0.21], ["As", 0.875, 0.125, 0.21], ["P", 0.625, 0.875, 0.21], ["As", 0.875, 0.625, 0.21], ["Ga", 0.0044, 0.25, 0.168], ["Ga", 0.2456, 0.0, 0.168], ["Ga", 0.0044, 0.75, 0.168], ["Ga", 0.2456, 0.5, 0.168], ["Ga", 0.5044, 0.25, 0.168], ["Ga", 0.7456, 0.0, 0.168], ["Ga", 0.5044, 0.75, 0.168], ["Ga", 0.7456, 0.5, 0.168], ["P", 0.125, 0.125, 0.126], ["As", 0.375, 0.375, 0.126], ["P", 0.125, 0.625, 0.126], ["As", 0.375, 0.875, 0.126], ["P", 0.625, 0.125, 0.126], ["As", 0.875, 0.375, 0.126], ["P", 0.625, 0.625, 0.126], ["As", 0.875, 0.875, 0.126], ["Ga", 0.9993, 0.9991, 0.0833], ["Ga", 0.2482, 0.2463, 0.0853], ["Ga", 0.0024, 0.5032, 0.0832], ["Ga", 0.247, 0.7444, 0.0846], ["Ga", 0.5052, 0.0011, 0.0854], ["Ga", 0.7477, 0.2487, 0.0835], ["Ga", 0.5076, 0.5, 0.0835], ["Ga", 0.7476, 0.7496, 0.0818], ["P", 0.1289, 0.3719, 0.0422], ["As", 0.3776, 0.1228, 0.0439], ["P", 0.1203, 0.8654, 0.0456], ["As", 0.3783, 0.6263, 0.0392], ["P", 0.6241, 0.3695, 0.0425], ["As", 0.8683, 0.1219, 0.0378], ["P", 0.6206, 0.8836, 0.0405], ["As", 0.8771, 0.6249, 0.0386], ["Ga", 0.0336, 0.2213, 0.0042], ["Ga", 0.2416, 0.992, 0.0089], ["Ga", 0.0124, 0.7506, 0.9975], ["Ga", 0.2968, 0.4481, 0.0078], ["Ga", 0.5, 0.248, 0.9994], ["Ga", 0.705, 0.0325, 0.9959], ["Ga", 0.4748, 0.786, 1.0], ["Ga", 0.748, 0.4878, 0.0012], ["Si", 0.9643, 0.8413, 0.8547], ["O", 0.0564, 0.7375, 0.8698], ["O", 0.257, 0.2452, 0.9063], ["O", 0.0892, 0.9378, 0.5822], ["O", 0.8704, 0.324, 0.6412], ["Si", 0.1464, 0.6982, 0.4769], ["O", 0.9164, 0.8646, 0.9737], ["O", 0.9694, 0.4816, 0.753], ["Hf", 0.0191, 0.5272, 0.5331], ["O", 0.5888, 0.6265, 0.8894], ["Hf", 0.5911, 0.6077, 0.7505], ["O", 0.8671, 0.3398, 0.8914], ["Si", 0.6406, 0.6741, 0.933], ["O", 0.2802, 0.268, 0.6501], ["O", 0.6362, 0.8978, 0.6948], ["O", 0.4543, 0.4991, 0.7543], ["O", 0.5869, 0.579, 0.6078], ["O", 0.2797, 0.0835, 0.7997], ["O", 0.0197, 0.7316, 0.4992], ["O", 0.6265, 0.5557, 0.5316], ["Si", 0.9114, 0.8417, 0.4947], ["Si", 0.2616, 0.3515, 0.8723], ["Hf", 0.0846, 0.4145, 0.7935], ["Si", 0.5293, 0.3032, 0.8491], ["O", 0.4082, 0.8549, 0.7031], ["O", 0.082, 0.6362, 0.5738], ["O", 0.5884, 0.1309, 0.9703], ["O", 0.4536, 0.2035, 0.5193], ["O", 0.5495, 0.767, 0.5599], ["O", 0.0898, 0.4152, 0.6471], ["O", 0.3991, 0.3616, 0.8569], ["O", 0.5705, 0.2091, 0.8839], ["O", 0.6706, 0.1308, 0.5227], ["O", 0.3441, 0.8823, 0.9787], ["O", 0.9166, 0.7207, 0.7613], ["Si", 0.8537, 0.1863, 0.6574], ["O", 0.2068, 0.9664, 0.9225], ["O", 0.5543, 0.6335, 0.6935], ["Si", 0.5891, 0.244, 0.665], ["O", 0.0029, 0.4867, 0.839], ["Si", 0.971, 0.2823, 0.4618], ["O", 0.317, 0.8263, 0.5649], ["O", 0.6182, 0.4193, 0.8447], ["O", 0.0488, 0.0435, 0.7482], ["O", 0.5678, 0.7878, 0.7615], ["O", 0.8533, 0.5416, 0.5099], ["Hf", 0.158, 0.6435, 0.9075], ["O", 0.7647, 0.7501, 0.9244], ["O", 0.3237, 0.3994, 0.517], ["O", 0.4629, 0.8757, 0.6245], ["O", 0.6214, 0.3833, 0.6701], ["Si", 0.3223, 0.4425, 0.7465], ["O", 0.2404, 0.8185, 0.648], ["O", 0.9029, 0.1792, 0.7042], ["O", 0.4018, 0.5844, 0.5555], ["O", 0.2385, 0.7995, 0.4633], ["O", 0.9774, 0.5017, 0.9188], ["Si", 0.0227, 0.1796, 0.7308], ["O", 0.3333, 0.0399, 0.6603], ["O", 0.919, 0.1001, 0.6258], ["O", 0.5142, 0.0042, 0.4778], ["O", 0.0193, 0.9271, 0.8174], ["Si", 0.5304, 0.0799, 0.5192], ["O", 0.1775, 0.3046, 0.8341], ["O", 0.2004, 0.5935, 0.5077], ["O", 0.2212, 0.4816, 0.8902], ["O", 0.7613, 0.9164, 0.6257], ["O", 0.0587, 0.1802, 0.4397], ["Si", 0.3431, 0.5422, 0.513], ["Hf", 0.6638, 0.5533, 0.6589], ["Hf", 0.6847, 0.8397, 0.8161], ["O", 0.1112, 0.6698, 0.9632], ["O", 0.4778, 0.201, 0.6981], ["Hf", 0.1103, 0.1031, 0.8121], ["O", 0.5071, 0.0099, 0.753], ["O", 0.8761, 0.8886, 0.5391], ["O", 0.6816, 0.1722, 0.4447], ["Si", 0.9641, 0.4184, 0.6219], ["O", 0.8852, 0.546, 0.6284], ["O", 0.8458, 0.3779, 0.9758], ["Si", 0.7565, 0.8679, 0.6705], ["Si", 0.3254, 0.8849, 0.9277], ["O", 0.0221, 0.2635, 0.9477], ["O", 0.4997, 0.2055, 0.6273], ["O", 0.3001, 0.7524, 0.9099], ["O", 0.7965, 0.7832, 0.4729], ["O", 0.4608, 0.3469, 0.4528], ["O", 0.0249, 0.2413, 0.7767], ["O", 0.8391, 0.7886, 0.8371], ["O", 0.5277, 0.229, 0.8069], ["O", 0.9764, 0.7821, 0.626], ["Si", 0.9089, 0.4737, 0.8744], ["Hf", 0.9163, 0.9424, 0.5948], ["O", 0.2701, 0.2179, 0.4708], ["O", 0.0598, 0.1146, 0.8679], ["Si", 0.453, 0.8674, 0.5752], ["Hf", 0.1654, 0.7889, 0.5943], ["Si", 0.9048, 0.598, 0.7352], ["O", 0.2651, 0.4512, 0.7005], ["O", 0.1221, 0.2546, 0.706], ["Si", 0.5292, 0.8905, 0.7275], ["O", 0.1173, 0.6279, 0.434], ["O", 0.4936, 0.996, 0.5566], ["Hf", 0.5881, 0.0471, 0.9064], ["Hf", 0.4165, 0.1556, 0.7697], ["O", 0.8773, 0.2123, 0.4914], ["O", 0.7739, 0.7162, 0.6616], ["O", 0.6635, 0.5615, 0.962], ["O", 0.8707, 0.8991, 0.6993], ["Si", 0.6561, 0.5567, 0.8532], ["O", 0.7596, 0.5651, 0.7275], ["O", 0.3225, 0.2999, 0.7555], ["O", 0.4174, 0.5856, 0.4745], ["O", 0.7701, 0.9427, 0.7779], ["Si", 0.7293, 0.2201, 0.4898], ["O", 0.1393, 0.1039, 0.9846], ["O", 0.9737, 0.6338, 0.6927], ["O", 0.7961, 0.5552, 0.8652], ["O", 0.6982, 0.3627, 0.4939], ["O", 0.4361, 0.9649, 0.9108], ["O", 0.2257, 0.5053, 0.7766], ["O", 0.5426, 0.7652, 0.9513], ["Si", 0.9254, 0.3682, 0.9363], ["Si", 0.3594, 0.8932, 0.6586], ["O", 0.3914, 0.3553, 0.9786], ["Si", 0.3803, 0.292, 0.4895], ["O", 0.9871, 0.4038, 0.5741], ["Hf", 0.1366, 0.1287, 0.9201], ["Si", 0.8384, 0.8727, 0.9332], ["Si", 0.717, 0.5088, 0.4976], ["O", 0.0427, 0.404, 0.4771], ["O", 0.7097, 0.1646, 0.6639], ["Si", 0.9151, 0.6753, 0.6507], ["Si", 0.1884, 0.3507, 0.676], ["Hf", 0.9235, 0.8974, 0.7566], ["O", 0.6368, 0.9481, 0.8592], ["O", 0.7385, 0.9818, 0.9416], ["O", 0.9725, 0.9444, 0.4675], ["O", 0.642, 0.6409, 0.8128], ["O", 0.6683, 0.5672, 0.4533], ["O", 0.9214, 0.9151, 0.8954], ["Si", 0.3868, 0.1729, 0.6572], ["O", 0.8865, 0.3507, 0.4276], ["Si", 0.5415, 0.6226, 0.5638]]}, "definitions": "The barrier for holes is the channel's valence edge less the insulator's, and that for electrons is the insulator's conduction edge less the channel's. By our own rule, the glass's valence edge passes over one filled level for every 20 anions, which in oxides usually puts it 0.2 to 0.7 eV under the highest, and with nitrogen can put it further. Its conduction edge passes over up to as many empty levels that are spread over fewer than ten atoms.", "run_times": ["r²SCAN and HSE06 on the channel's crystal in our DFT code (8 atoms): 49 s on 16 vCPUs (AMD EPYC).", "melt, quench and vibrations of the glass with PET-MAD, 6 runs (111 atoms): 2,100 to 2,562 s each on 4 vCPUs (AMD EPYC).", "r²SCAN relaxation of the glass in our DFT code, 6 runs (111 atoms): 136 to 384 s each on 16 vCPUs (AMD EPYC, Intel Xeon).", "levels of the glass in our DFT code, once with HSE06 and twice with dielectric-dependent PBE0, 6 runs (111 atoms): 381 to 595 s each on 16 vCPUs (AMD EPYC, Intel Xeon).", "melt and quench of the insulator on the channel with PET-MAD, 10 runs (232 atoms): 593 to 1,825 s each on 16 vCPUs (AMD EPYC, Intel Xeon).", "r²SCAN relaxation of the stack in our DFT code, 10 runs (232 atoms): 193 to 755 s each on 16 vCPUs (AMD EPYC, Intel Xeon)."]}